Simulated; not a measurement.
{"formula": "Li2S·5H2O", "space_group": "Cmcm", "property": "spin–orbit splittings at the band edges", "method": {"name": "r²SCAN with spin–orbit coupling", "program": "dft", "known_error": "In our tests on 11 semiconductors with no atom heavier than tellurium, r²SCAN's split-off energies were typically 5% under the measured ones (in Carrier and Wei, arXiv:cond-mat/0403409), while its gaps are usually too narrow, and its spin splittings have had only one test against measurement (Sakano et al., arXiv:1205.3005)."}, "notes": ["The bands, and so the gap, were made self-consistent with spin–orbit coupling, with no atom moved.", "The crystal has an inversion, which with time reversal keeps every level twofold, so no band's spins are split.", "Coordinates of k are in the reciprocal axes of the conventional cell.", "The remaining notes are on the crystal's structure and ground state.", "The gap in r²SCAN+rVV10 is typically 20 to 30% too narrow, by our tests."], "values": {"r²SCAN_gap_without_the_coupling_eV": 4.61, "r²SCAN_gap_with_the_coupling_eV": 4.61, "valence_top_at": "near k = (0.1, 0.02, 0.17)", "conduction_bottom_at": "Γ", "valence_spin_splitting_meV": 0, "valence_spin_splitting_coefficient_α_eV_Å": 0, "conduction_spin_splitting_meV": 0, "conduction_spin_splitting_coefficient_α_eV_Å": 0}, "structure": {"cell": {"a": 6.028, "b": 11.544, "c": 8.246}, "sites": [["Li", "4a", 0, 0, 0], ["Li", "4c", 0, 0.4434, 0.25], ["O", "4c", 0, 0.0767, 0.25], ["O", "16h", 0.2426, 0.391, 0.0801], ["H", "8g", 0.1316, 0.1264, 0.25], ["H", "16h", 0.1723, 0.3664, 0.5221], ["H", "16h", 0.1844, 0.1785, 0.6241], ["S", "4c", 0, 0.6782, 0.25]], "relaxed_in": "r²SCAN+rVV10", "starting_structure": "a guess, made by putting other elements into another crystal's structure, and relaxing or resizing it with learned potentials"}, "ground_state": {"method": "r²SCAN+rVV10", "program": "dft", "energy_above_hull_meV_per_atom": 0, "magnetic_order": "none"}, "notes_on_the_results": {"notes": ["Without the coupling, neither edge is a threefold level that lies clear of the other bands, so no split-off energy is given."]}, "run_times": {"this_property": ["r²SCAN single point (36 atoms, 45 k-points): 10 s on 4 vCPUs (Intel Xeon).", "r²SCAN single point (36 atoms, 144 k-points): 4 s on 16 vCPUs (AMD EPYC).", "r²SCAN single point with band energies, 3 runs (36 atoms, 45 k-points): from 3 s (bands at 45 k-points) to 4 s (bands at 21 k-points) on 16 vCPUs (AMD EPYC), summing to 10 s.", "r²SCAN+SOC single point with band energies (36 atoms, 45 k-points, with a search for the band edges over many further k-points): 15 s on 16 vCPUs (AMD EPYC).", "Together these used 8.4 vCPU-minutes."]}}